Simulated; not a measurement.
{"formula": "Ti11Co4Pt9", "space_group": "P2/m", "property": "electric field gradients and quadrupole couplings", "method": {"name": "r²SCAN", "program": "dft", "known_error": "These runs use the DFT code's usual PAW data, as the ground state did."}, "notes": ["The gradients are for atoms at rest. Vzz is the tensor's principal value of largest size. A coupling is the size of eQVzz/h, for the isotope's tabulated quadrupole moment Q (Stone, IAEA, INDC(NDS)-0833, 2021). A site's number counts its element's sites in the structure's order.", "Spin–orbit coupling is left out, which can move the gradients at and beside Pt. In our tests it moved some heavy elements' by next to nothing, and Bi's in Bi₂Se₃ by over half.", "The remaining notes are on the crystal's structure and ground state.", "r²SCAN puts the magnetic metals Cr, Fe and Co too low in energy beside many of their compounds, so one that has been made can seem unstable, most of all where that element is among its competing phases.", "r²SCAN can give a metal moments that are too large, or that the real one lacks, and can choose the wrong order."], "caution": "Some of these results are doubtful; see the notes after them.", "values": {"sites": {"Ti1": {"Vzz_1e21_V_per_m2": -1.49, "asymmetry": 0.43, "isotope": "49Ti", "quadrupole_coupling_size_MHz": 8.87, "highest_NQR_line_MHz": 1.86}, "Ti2": {"Vzz_1e21_V_per_m2": 0.71, "asymmetry": 0.43, "isotope": "49Ti", "quadrupole_coupling_size_MHz": 4.26, "highest_NQR_line_MHz": 0.895}, "Ti3": {"Vzz_1e21_V_per_m2": 0.64, "asymmetry": 0.6, "isotope": "49Ti", "quadrupole_coupling_size_MHz": 3.82, "highest_NQR_line_MHz": 0.787}, "Ti4": {"Vzz_1e21_V_per_m2": 2.56, "asymmetry": 0.83, "isotope": "49Ti", "quadrupole_coupling_size_MHz": 15.3, "highest_NQR_line_MHz": 3.04}, "Ti5": {"Vzz_1e21_V_per_m2": -1.85, "asymmetry": 0.82, "isotope": "49Ti", "quadrupole_coupling_size_MHz": 11.0, "highest_NQR_line_MHz": 2.2}, "Ti6": {"Vzz_1e21_V_per_m2": -0.39, "asymmetry": 0.36, "isotope": "49Ti", "quadrupole_coupling_size_MHz": 2.35, "highest_NQR_line_MHz": 0.497}, "Co1": {"Vzz_1e21_V_per_m2": 4.4, "asymmetry": 0.45, "isotope": "59Co", "quadrupole_coupling_size_MHz": 44.7, "highest_NQR_line_MHz": 9.38}, "Co2": {"Vzz_1e21_V_per_m2": 4.75, "asymmetry": 0.39, "isotope": "59Co", "quadrupole_coupling_size_MHz": 48.3, "highest_NQR_line_MHz": 10.2}, "Pt1": {"Vzz_1e21_V_per_m2": 9.72, "asymmetry": 0.29, "Vzz_axis": "along b (towards a neighbouring Pt)"}, "Pt2": {"Vzz_1e21_V_per_m2": -14.4, "asymmetry": 0.24, "Vzz_axis": "towards a neighbouring Co"}, "Pt3": {"Vzz_1e21_V_per_m2": -8.92, "asymmetry": 0.01}, "Pt4": {"Vzz_1e21_V_per_m2": -15.9, "asymmetry": 0.25, "Vzz_axis": "towards a neighbouring Co"}, "Pt5": {"Vzz_1e21_V_per_m2": 7.84, "asymmetry": 0.93, "Vzz_axis": "along b (towards a neighbouring Pt)"}}}, "structure": {"cell": {"a": 11.396, "b": 2.843, "c": 11.492, "beta": 110.47}, "sites": [["Ti", "1a", 0, 0, 0], ["Ti", "2m", 0.072, 0, 0.4214], ["Ti", "2m", 0.1588, 0, 0.8538], ["Ti", "2m", 0.3072, 0, 0.3114], ["Ti", "2m", 0.3692, 0, 0.6334], ["Ti", "2m", 0.4152, 0, 0.0727], ["Co", "2n", 0.2496, 0.5, 0.4566], ["Co", "2n", 0.4531, 0.5, 0.2522], ["Pt", "1h", 0.5, 0.5, 0.5], ["Pt", "2n", 0.0661, 0.5, 0.225], ["Pt", "2n", 0.1499, 0.5, 0.6405], ["Pt", "2n", 0.2203, 0.5, 0.0814], ["Pt", "2n", 0.3669, 0.5, 0.8493]], "relaxed_in": "r²SCAN", "starting_structure": "a calculated one from the Alexandria database"}, "ground_state": {"method": "r²SCAN", "program": "dft", "energy_above_hull_meV_per_atom": 18, "magnetic_order": "ferrimagnetic", "kind_of_order_is_decided_in_this_method": false}, "notes_on_the_results": {"notes": ["By Löwdin's projections in the DFT code, Pt1's d orbitals hold 8.91 electrons, and dxy + dx²−y² − (dxz + dyz)/2 − dz² is −0.01, with z along the axis of Vzz; Pt2's d orbitals hold 8.93 electrons, and dxy + dx²−y² − (dxz + dyz)/2 − dz² is −0.01, with z along the axis of Vzz; Pt4's d orbitals hold 8.92 electrons, and dxy + dx²−y² − (dxz + dyz)/2 − dz² is −0.01, with z along the axis of Vzz. These counts move charge from anions to cations, so they compare only between sites with like neighbours, and to about 0.03 electron. A positive imbalance makes Vzz more positive, but uneven p orbitals, which aren't counted, often outweigh it.", "The gradient at Pt1, Pt2, Pt3, Pt4 and Pt5 is what is left of large parts that cancel.", "At Ti1, Ti2, Ti3, Ti4, Ti5, Ti6, Co1 and Co2, a coarser mesh of k-points may change the gradient by up to a quarter, or by 0.04 × 10²¹ V/m² where it is small.", "We haven't compared a gradient at Pt1, Pt2, Pt3, Pt4 and Pt5 with measurement, so the known error doesn't cover it.", "The gradients are those of the magnetic state, whose order, uneven filling of the orbitals or slight distortion can give a site a gradient or an asymmetry that the structure's symmetry forbids. Where it makes a site's atoms differ, the largest is given. Vzz runs from +7.47 to +7.84 at Pt5, from +0.69 to +0.71 at Ti2, from +0.62 to +0.64 at Ti3 and from −0.39 to −0.37 at Ti6. An NQR line leaves out the hyperfine field of that order, which would split it.", "Where the asymmetry is near 1, Vzz's sign and axis say little.", "The remaining notes are on the crystal's structure and ground state.", "The crystal's relaxation began in space group Cmmm with 24 atoms in the primitive cell, and didn't keep that symmetry.", "The magnetic order is undecided, since the lowest states are too close to rank with confidence."]}, "run_times": {"this_property": ["r²SCAN single point with electric field gradients (24 atoms, 550 k-points, spin-polarised): 8.3 min on 16 vCPUs (Intel Xeon).", "r²SCAN single point with electric field gradients on a coarser k-mesh as a check (24 atoms, 264 k-points, spin-polarised): 8.9 min on 16 vCPUs (Intel Xeon).", "r²SCAN single point (24 atoms, 264 k-points, spin-polarised): 14 min on 16 vCPUs (Intel Xeon).", "Together these used 8.3 vCPU-hours."]}}